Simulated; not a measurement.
{"formula": "SrZnAs2O7", "space_group": "P2_1/c", "property": "band gap under pressure", "method": {"name": "r²SCAN, from cells of slightly less and more volume with the shape and atoms relaxed, at 0 K", "program": "dft", "known_error": "In our tests of r²SCAN on nine mostly stiff crystals without moments, the gap's dE/d ln V was on average 1.0 eV from the measured one and its dE/dP 7 meV per GPa, though a soft crystal's error per GPa can be many times that."}, "notes": ["The remaining notes are on the crystal's structure and ground state.", "The gap in r²SCAN is typically 20 to 30% too narrow, by our tests."], "values": {"gap_slope_with_pressure_meV_per_GPa": 23.2, "gap_slope_with_log_volume_eV": -1.41, "least_direct_gap_slope_with_log_volume_eV": -1.41, "hydrostatic_bulk_modulus_GPa": 61.0}, "structure": {"cell": {"a": 5.528, "b": 8.341, "c": 14.142, "beta": 111.89}, "sites": [["Sr", "4e", 0.0098, 0.17, 0.2185], ["Zn", "4e", 0.2719, 0.6437, 0.6099], ["As", "4e", 0.3417, 0.1941, 0.0142], ["As", "4e", 0.4166, 0.0233, 0.6616], ["O", "4e", 0.0979, 0.1725, 0.9009], ["O", "4e", 0.1737, 0.0463, 0.7023], ["O", "4e", 0.279, 0.0984, 0.1076], ["O", "4e", 0.3086, 0.6178, 0.7661], ["O", "4e", 0.3172, 0.1005, 0.5376], ["O", "4e", 0.3516, 0.6551, 0.4757], ["O", "4e", 0.4984, 0.1669, 0.3472]], "relaxed_in": "r²SCAN", "starting_structure": "a calculated one from the Materials Cloud three-dimensional crystals database, as copied in the data set Massive Atomic Diversity"}, "ground_state": {"method": "r²SCAN", "program": "dft", "energy_above_hull_meV_per_atom": 0, "band_gap_eV": 3.79, "magnetic_order": "none"}, "notes_on_the_results": {"notes": ["With 2% less and more volume (steps of 0.02 in ln V), and the shape and atoms relaxed, the pressure changes by +1.28 and −1.16 GPa, which is a bulk modulus of 61.0 GPa. Each 1% of volume changes a by 0.24%, b by 0.32% and c by 0.36%, and the angles too.", "The r²SCAN gap changes by +28 meV when squeezed and by −29 meV when stretched, so dE/d ln V is −1.41 eV and dE/dP is 23.2 meV per GPa.", "The gap stays direct, so the least direct gap has nearly the same slope."]}, "run_times": {"this_property": ["r²SCAN relaxation in a fixed cell, 9 runs (44 atoms, 60 k-points): from 36 s (4 steps) to 88 s (7 steps) on 16 vCPUs (AMD EPYC), summing to 9.4 min.", "r²SCAN single point with band energies, 3 runs (44 atoms, 16 k-points, bands at 32 k-points): 18 to 26 s each on 16 vCPUs (AMD EPYC), summing to 63 s.", "Together these used 2.8 vCPU-hours."]}}